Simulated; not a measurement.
{"formula": "C17H17N3O2S", "space_group": "P2_1", "property": "spin–orbit splittings at the band edges", "method": {"name": "r²SCAN with spin–orbit coupling", "program": "dft", "known_error": "In our tests on 11 semiconductors with no atom heavier than tellurium, r²SCAN's split-off energies were typically 5% under the measured ones (in Carrier and Wei, arXiv:cond-mat/0403409), while its gaps are usually too narrow, and its spin splittings have had only one test against measurement (Sakano et al., arXiv:1205.3005)."}, "notes": ["The bands, and so the gap, were made self-consistent with spin–orbit coupling, with no atom moved.", "Coordinates of k are in the reciprocal axes of the conventional cell.", "The remaining notes are on the crystal's structure and ground state.", "In a crystal of molecules, the gap in r²SCAN+rVV10 was typically 35 to 45% narrower than by G₀W₀ in our tests."], "values": {"r²SCAN_gap_without_the_coupling_eV": 3.73, "r²SCAN_gap_with_the_coupling_eV": 3.73, "valence_top_at": "near k = (0.5, 0.33, −0.5)", "conduction_bottom_at": "near k = (0.25, 0.33, 0.25)", "valence_spin_splitting_meV": 0, "conduction_spin_splitting_meV": 0}, "structure": {"cell": {"a": 9.785, "b": 7.783, "c": 11.541, "beta": 112.37}, "sites": [["C", "2a", 0.0176, 0, 0.4753], ["C", "2a", 0.0143, 0.3623, 0.2332], ["C", "2a", 0.0237, 0.9757, 0.9706], ["C", "2a", 0.0665, 0.85, 0.3117], ["C", "2a", 0.071, 0.4432, 0.1531], ["C", "2a", 0.0838, 0.3228, 0.7528], ["C", "2a", 0.117, 0.9383, 0.4252], ["C", "2a", 0.1337, 0.815, 0.8087], ["C", "2a", 0.1331, 0.4749, 0.5885], ["C", "2a", 0.1714, 0.9262, 0.0131], ["C", "2a", 0.1819, 0.3872, 0.7023], ["C", "2a", 0.2267, 0.8455, 0.9324], ["C", "2a", 0.2325, 0.486, 0.1973], ["C", "2a", 0.3151, 0.3438, 0.1591], ["C", "2a", 0.4103, 0.1573, 0.7369], ["C", "2a", 0.4697, 0.0326, 0.8195], ["C", "2a", 0.4836, 0.3638, 0.2133], ["H", "2a", 0.0186, 0.5406, 0.9665], ["H", "2a", 0.0573, 0.0682, 0.5639], ["H", "2a", 0.0869, 0.3365, 0.3295], ["H", "2a", 0.1244, 0.2535, 0.8409], ["H", "2a", 0.1442, 0.8025, 0.2729], ["H", "2a", 0.1761, 0.7548, 0.7444], ["H", "2a", 0.2127, 0.5251, 0.5526], ["H", "2a", 0.2343, 0.9583, 0.4751], ["H", "2a", 0.2448, 0.9511, 0.1092], ["H", "2a", 0.2478, 0.6078, 0.1564], ["H", "2a", 0.2789, 0.5019, 0.2993], ["H", "2a", 0.2783, 0.3386, 0.0573], ["H", "2a", 0.2888, 0.2188, 0.189], ["H", "2a", 0.3421, 0.8087, 0.9662], ["H", "2a", 0.3895, 0.1483, 0.6379], ["H", "2a", 0.471, 0.7614, 0.8266], ["H", "2a", 0.4907, 0.0513, 0.918], ["O", "2a", 0.401, 0.351, 0.9177], ["O", "2a", 0.4505, 0.4839, 0.7411], ["N", "2a", 0.4474, 0.1569, 0.4559], ["N", "2a", 0.4509, 0.8456, 0.6486], ["N", "2a", 0.4913, 0.2452, 0.3995], ["S", "2a", 0.3734, 0.3573, 0.7854]], "relaxed_in": "r²SCAN+rVV10", "starting_structure": "a measured one from the Crystallography Open Database"}, "ground_state": {"method": "r²SCAN+rVV10", "program": "dft", "energy_above_hull_meV_per_atom": 281, "magnetic_order": "none"}, "notes_on_the_results": {"notes": ["Without the coupling, neither edge is a threefold level that lies clear of the other bands, so no split-off energy is given.", "Spins at the valence edge: the band's two branches lie within 1 meV of each other. The edge lies 0.135 Å⁻¹ from the zone-boundary point k = (0.5, 0.5, −0.5), where time reversal makes them meet, and 12 meV higher than the band there. That is more than the splitting, so the edge has been moved by something else, and no linear coefficient describes it.", "Spins at the conduction edge: the band's two branches lie within 1 meV of each other. The edge is a valley away from the k-points at which time reversal makes them meet, so it has no linear coefficient."]}, "run_times": {"this_property": ["r²SCAN single point, 2 runs (80 atoms): 27 s (18 k-points) and 94 s (60 k-points) on 16 vCPUs (Intel Xeon).", "r²SCAN single point with band energies, 2 runs (80 atoms, 18 k-points): 59 s (bands at 61 k-points) and 1.7 min (bands at 60 k-points) on 16 vCPUs (Intel Xeon).", "r²SCAN+SOC single point with band energies (80 atoms, 18 k-points, with a search for the band edges over many further k-points): 7.0 min on 16 vCPUs (Intel Xeon).", "Together these used 3.1 vCPU-hours."]}}